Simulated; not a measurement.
{"formula": "Cd2PtO4", "space_group": "Pbam", "property": "electric field gradients and quadrupole couplings", "method": {"name": "r²SCAN", "program": "dft", "known_error": "In our tests on 74 crystals, 83 quadrupole couplings of various elements lay typically 10% from the measured ones, and within 25% four times in five, though small ones can be far off."}, "notes": ["The gradients are for atoms at rest. Vzz is the tensor's principal value of largest size. A coupling is the size of eQVzz/h, for the isotope's tabulated quadrupole moment Q (Stone, IAEA, INDC(NDS)-0833, 2021). A site's number counts its element's sites in the structure's order.", "Spin–orbit coupling is left out, which can move the gradients at and beside Pt. In our tests it moved some heavy elements' by next to nothing, and Bi's in Bi₂Se₃ by over half.", "The remaining notes are on the crystal's structure and ground state.", "The gap of an oxide of Zn, Cd, In or tetravalent Sn in r²SCAN is often half the real one."], "caution": "Some of these results are doubtful; see the notes after them.", "values": {"sites": {"Cd": {"Vzz_1e21_V_per_m2": 7.41, "asymmetry": 0.96}, "Pt": {"Vzz_1e21_V_per_m2": null}, "O1": {"Vzz_1e21_V_per_m2": -11.9, "asymmetry": 0.36, "Vzz_axis": "at 89° to its shortest bond (to Pt)", "isotope": "17O", "quadrupole_coupling_size_MHz": 7.35, "highest_NQR_line_MHz": 2.15}, "O2": {"Vzz_1e21_V_per_m2": 7.91, "asymmetry": 0.21, "Vzz_axis": "towards a neighbouring Pt", "isotope": "17O", "quadrupole_coupling_size_MHz": 4.89, "highest_NQR_line_MHz": 1.46}}}, "structure": {"cell": {"a": 5.561, "b": 9.782, "c": 3.152}, "sites": [["Cd", "4g", 0.0583, 0.3216, 0], ["Pt", "2b", 0, 0, 0.5], ["O", "4g", 0.2233, 0.0374, 0], ["O", "4h", 0.1389, 0.8094, 0.5]], "relaxed_in": "r²SCAN", "starting_structure": "a calculated one from the Open Quantum Materials Database"}, "ground_state": {"method": "r²SCAN", "program": "dft", "energy_above_hull_meV_per_atom": 0, "magnetic_order": "none"}, "notes_on_the_results": {"notes": ["In 10²¹ V/m², Vzz comes out as −20.2 (asymmetry 0.25) at Pt. That isn't given as a value, since it's what is left of large parts that cancel, on which our codes have disagreed.", "By Löwdin's projections, O1's p orbital along the axis of Vzz holds 1.87 electrons, and the two across it 1.58 each on average; O2's p orbital along the axis of Vzz holds 1.57 electrons, and the two across it 1.80 each on average. These counts move charge from anions to cations, so they compare only between sites with like neighbours, and to about 0.03 electron. In our tests such counts followed large changes of a gradient, but not always those of about 10%.", "Where the asymmetry is near 1, Vzz's sign and axis say little."]}, "run_times": {"this_property": ["r²SCAN single point with electric field gradients (14 atoms, 216 k-points): 26 s on 4 vCPUs (Intel Xeon).", "r²SCAN single point (14 atoms, 216 k-points): 36 s on 4 vCPUs (Intel Xeon).", "Together these used 4.1 vCPU-minutes."]}}